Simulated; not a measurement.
{"formula": "VWO4", "space_group": "I4_1md", "property": "band gap and magnetic moments under pressure", "method": {"name": "r²SCAN+U (U = 1 eV on V and 3 eV on W), from cells of slightly less and more volume with the shape and atoms relaxed, at 0 K", "program": "dft", "known_error": "In our tests of r²SCAN on nine mostly stiff crystals without moments, the gap's dE/d ln V was on average 1.0 eV from the measured one and its dE/dP 7 meV per GPa, though a soft crystal's error per GPa can be many times that, and those tests say nothing of a magnet's slopes."}, "notes": ["The slopes leave out spin–orbit coupling, which can change them.", "The remaining notes are on the crystal's structure and ground state.", "The gap in r²SCAN+U may be too narrow, but a U on Mo or W can also open a gap in a crystal that is really a metal.", "The magnetic orders were compared without spin–orbit coupling, which is strong on W, and can change which is lowest.", "r²SCAN+U can choose the wrong magnetic order, or give one to a crystal that really has none."], "caution": "Some of these results are doubtful; see the notes after them.", "structure": {"cell": {"a": 6.457, "c": 6.288}, "sites": [["V", "4a", 0, 0, 0], ["W", "4a", 0, 0, 0.4857], ["O", "8b", 0, 0.2037, 0.7487], ["O", "8b", 0, 0.194, 0.2487]], "relaxed_in": "r²SCAN+U (U = 1 eV on V and 3 eV on W)", "starting_structure": "a calculated one from the Alexandria database"}, "values": {"gap_slope_with_pressure_meV_per_GPa": -18.6, "gap_slope_with_log_volume_eV": 4.31, "least_direct_gap_slope_with_log_volume_eV": 4.31, "log_moment_slope_with_log_volume": 0.14, "hydrostatic_bulk_modulus_GPa": 232}, "ground_state": {"method": "r²SCAN+U", "program": "dft", "energy_above_hull_meV_per_atom": 22, "band_gap_eV": 0.56, "band_gap_with_spin_orbit_eV": 0.59, "magnetic_order": "ferromagnetic"}, "notes_on_the_results": {"notes": ["With 2% less and more volume (steps of 0.02 in ln V), and the shape and atoms relaxed, in the same magnetic order, the pressure changes by +4.85 and −4.42 GPa, which is a bulk modulus of 232 GPa. Each 1% of volume changes a by 0.38% and c by 0.24%.", "The r²SCAN+U gap changes by −87 meV when squeezed and by +85 meV when stretched, so dE/d ln V is 4.31 eV and dE/dP is −18.6 meV per GPa.", "The gap stays direct, so the least direct gap has nearly the same slope.", "The integral of the spin density's size, which is 0.53 μB per atom, changes by −0.25% when squeezed and by +0.29% when stretched, so d ln m/d ln V is 0.14. The net moment doesn't change.", "Its elastic constants didn't settle whether the structure is mechanically stable, and these results are for it with its symmetry kept.", "The remaining notes are on the crystal's structure and ground state.", "The crystal lies 22 meV per atom above another structure of this formula, one built by analogy with a form of CrWO₄, in space group Cmmm.", "The gap depends on the magnetic order: on the k-points of the final runs in r²SCAN+U, an order with opposed spins at +3.9 meV per V or W atom has a gap about 0.5 eV wider than the given order's."]}, "run_times": {"this_property": ["r²SCAN+U relaxation in a fixed cell, 5 runs (12 atoms, 256 k-points, spin-polarised): from 11 s (1 step) to 26 s (5 steps) on 16 vCPUs (AMD EPYC), summing to 97 s.", "r²SCAN+U single point with band energies, 3 runs (12 atoms, 256 k-points, bands at 37 k-points, spin-polarised): 31 to 33 s each on 4 vCPUs (AMD EPYC), summing to 96 s.", "Together these used 32 vCPU-minutes."]}}